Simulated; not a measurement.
{"formula": "Rb4Sr3UO8", "space_group": "R-3m", "property": "relaxed structure and formation energy", "method": {"name": "r²SCAN", "program": "dft", "known_error": "On compounds of Pa to Cm in our tests, with or without rVV10, it missed over 50 measured formation enthalpies by 0.07 to 0.08 eV per atom and 147 volumes by 2.2% on average. Its competing phases and elements may have used any of our builds. Put on one zero, their energies agreed within 0.13 meV per atom in nine of ten, but about one magnetic run in fifty ended in another state."}, "notes": ["A learned potential took the relaxation's first steps, and DFT finished it. No distortion of lower symmetry was looked for, except any that an order of spins or orbitals brings, so the crystal may be unstable against one.", "The values with spin–orbit coupling rest on a further run, with no atom moved. All the others leave it out. With Pa to Cm we haven't tested the coupling's effect on the formation energy against measurement, and it can differ much between functionals and between programs.", "The hull is built from a list of measured and predicted phases of these elements, in the same method. Most of those were relaxed by a learned potential and then loosely by DFT, which in a few left the potential's cell as it was.", "In our tests the cohesive energies of Th to Cm missed by up to 1 eV per atom.", "A label such as Rb1 counts that element's sites, in the structure's order.", "The formation energy is relative to bcc Rb, fcc Sr (ferromagnetic in r²SCAN, unlike the real metal; the moments lower that metal by about 8 meV per Sr atom), α-U and O₂ molecules.", "Our list of phases has no other structure of this formula, so none was compared.", "Uranium has no stable isotope, so this crystal is radioactive.", "Where empty 5f levels set the gap, that in r²SCAN can be far narrower than a hybrid functional's, and we haven't tested it against measurement."], "values": {"formation_energy_eV_per_atom": -2.576, "energy_above_hull_meV_per_atom": 45, "cohesive_energy_eV_per_atom": 4.86, "band_gap_eV": 1.14, "gap_is_direct": false, "least_direct_gap_eV": 1.17, "density_g_per_cm3": 5.3, "volume_Å3_per_atom": 19.0, "magnetic_order": "none", "formation_energy_with_spin_orbit_eV_per_atom": -2.592, "band_gap_with_spin_orbit_eV": 1.07, "least_direct_gap_with_spin_orbit_eV": 1.1, "dimensions_of_bonding": 3, "is_polar": false, "nearest_neighbours_Å": {"U–O": 2.12, "Sr–O": 2.46, "Rb–O": 2.87}, "neighbours": {"Rb1": "6 O at 3.23 Å [RbO₆ octahedron, angles 83 to 97°]", "Rb2": "6 O (4 at 2.87 and 2 at 2.92 Å)", "Sr": "6 O (2 at 2.46 and 4 at 2.59 Å) [SrO₆ octahedron, angles 69 to 111°]", "U": "6 O at 2.12 Å [UO₆ octahedron]", "O1": "3 Sr at 2.46 Å and 3 Rb at 2.92 Å", "O2": "1 U at 2.12 Å, 2 Sr at 2.59 Å and 3 Rb (2 at 2.87 and 1 at 3.23 Å)"}, "shortest_distances_of_other_pairs_Å": {"Rb–Rb": 3.68, "Sr–Sr": 3.68, "Sr–U": 3.68, "Rb–Sr": 3.88, "Rb–U": 3.88}, "lowest_mixture_of_other_formulas": [{"formula": "Rb4UO5", "space_group": "P-1", "share_of_atoms": 0.625, "formation_energy_eV_per_atom": -2.408, "structure_is_by_analogy": true}, {"formula": "SrO", "space_group": "Fm-3m", "share_of_atoms": 0.375, "formation_energy_eV_per_atom": -2.976, "structure_is_from": "the Materials Project"}], "energy_above_that_mixture_meV_per_atom": 45}, "structure": {"cell": {"a": 7.353, "c": 19.475}, "sites": [["Rb", "3a", 0, 0, 0], ["Rb", "9e", 0.5, 0, 0], ["Sr", "9d", 0.5, 0, 0.5], ["U", "3b", 0, 0, 0.5], ["O", "6c", 0, 0, 0.23], ["O", "18h", 0.1393, 0.8607, 0.5595]], "relaxed_in": "r²SCAN", "before_relaxation": {"source": "a calculated one from the Alexandria database", "space_group": "R-3m", "cell": {"a": 7.429, "c": 19.659}, "sites": [["Rb", "3a", 0, 0, 0], ["Rb", "9e", 0.5, 0, 0], ["Sr", "9d", 0.5, 0, 0.5], ["U", "3b", 0, 0, 0.5], ["O", "6c", 0, 0, 0.2296], ["O", "18h", 0.1388, 0.8612, 0.5594]]}}, "notes_on_the_results": {"notes": ["Through its 6 O, Sr shares edges with 4 Sr and 2 U. Through its 6 O, U shares edges with 6 Sr. That count leaves out Rb.", "No moments survive from a start with parallel spins.", "The band gap is indirect, from Γ to the zone-boundary point k = (0, 0, 1.5). The least direct gap lies at Γ. Here k is in the reciprocal axes of the conventional cell."]}, "run_times": {"relaxation_and_ground_state": ["The learned potential PET-OMat, first guess at the structure, which DFT may not use (16 atoms): 11 s on 4 vCPUs (AMD EPYC).", "r²SCAN single point, 3 runs (16 atoms): from 8 s (25 k-points) to 22 s (5×5×5 k-mesh) on 4 vCPUs (Intel Xeon), summing to 45 s.", "r²SCAN relaxation (16 atoms, 3×3×3 k-mesh, 5 steps): 38 s on 4 vCPUs (Intel Xeon).", "r²SCAN single point with band energies, 2 runs (16 atoms, 3×3×3 k-mesh): 13 s (bands at 6 k-points) and 19 s (bands at 33 k-points) on 4 vCPUs (Intel Xeon).", "r²SCAN+SOC single point with band energies (16 atoms, 25 k-points, bands at 9 k-points): 15 s on 16 vCPUs (Intel Xeon).", "Together these used 12 vCPU-minutes."]}}